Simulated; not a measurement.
{"formula": "C10H4Cl6N2", "space_group": "C2/c", "property": "band gap", "method": {"name": "HSE06, without phonons or spin–orbit coupling, but for the values that name the coupling", "program": "dft", "known_error": "In our tests on crystals of molecules or rare-gas atoms, HSE06's gap was 2 to 4.6 eV narrower than our G₀W₀'s and 3.8 narrower than one measured band gap, though 0.3 above one edge of absorption."}, "notes": ["HSE06's band edges were sought on its k-mesh, at points where the ground state's bands lie at or near their edges, and where its own levels pointed to a narrower gap. So a place that symmetry doesn't fix is usually taken from those bands, and is only rough.", "Coordinates of k are in the reciprocal axes of the conventional cell."], "structure": {"cell": {"a": 19.598, "b": 6.562, "c": 10.494, "beta": 111.09}, "sites": [["C", "4e", 0, 0.0465, 0.25], ["C", "4e", 0, 0.8294, 0.25], ["C", "8f", 0.0508, 0.1472, 0.3629], ["C", "8f", 0.0931, 0.1802, 0.9578], ["C", "8f", 0.0979, 0.034, 0.4678], ["C", "8f", 0.1433, 0.3195, 0.0696], ["H", "8f", 0.0523, 0.3125, 0.3655], ["H", "8f", 0.1375, 0.1074, 0.5555], ["N", "8f", 0.0466, 0.2797, 0.8543], ["Cl", "8f", 0.0891, 0.4833, 0.1296], ["Cl", "8f", 0.1962, 0.4715, 0.997], ["Cl", "8f", 0.2034, 0.1832, 0.2119]], "relaxed_in": "r²SCAN+rVV10", "starting_structure": "a measured one from the Crystallography Open Database"}, "values": {"band_gap_eV": 4.09, "gap_type": "direct", "valence_top_at": "near k = (0, 0.28, 0)", "conduction_bottom_at": "near k = (0, 0.28, 0)", "least_direct_gap_eV": 4.09, "band_gap_with_spin_orbit_eV": 4.09}, "ground_state": {"method": "r²SCAN+rVV10", "program": "dft", "energy_above_hull_meV_per_atom": 224, "band_gap_eV": 3.01, "magnetic_order": "none"}, "notes_on_the_results": {"notes": ["The valence bands are as high at the zone-boundary point k = (0.5, 0.5, 0), to within 0.01 eV.", "Spin–orbit coupling doesn't change the gap in r²SCAN on this structure, and so is taken not to change HSE06's.", "The remaining notes are on the crystal's structure and ground state.", "Another structure of this formula, a measured one (COD 2211775) in space group P2_1/c, made of separate C₅H₂NCl₃ molecules, lies 11 meV per atom below the crystal."]}, "run_times": {"this_property": ["HSE06 single point with band energies (44 atoms, 9 k-points, bands at 6 k-points): 34 s on 16 vCPUs (Intel Xeon).", "r²SCAN single point (44 atoms, 16 k-points): 25 s on 4 vCPUs (Intel Xeon).", "r²SCAN single point (44 atoms, 72 k-points): 10 s on 16 vCPUs (AMD EPYC).", "r²SCAN single point with band energies, 3 runs (44 atoms, 16 k-points): from 7 s (bands at 18 k-points) to 15 s (bands at 53 k-points) on 16 vCPUs, summing to 31 s.", "r²SCAN+SOC single point with band energies (44 atoms, 16 k-points, with a search for the band edges over many further k-points): 15 s on 16 vCPUs (AMD EPYC).", "Together these used 26 vCPU-minutes.", "Of these, the runs added for a study of the band edges with spin–orbit coupling (methods run: r²SCAN, r²SCAN+SOC) used 17 vCPU-minutes.", "A calculation may also rest on runs that weren't added for it."]}}